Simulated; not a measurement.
{"material": "amorphous Hf₀.₆Sn₀.₄O₂ on GaN", "family": "amorphous insulators on GaN and silicon carbide", "design": {"channel": "GaN", "host": "Hf", "guest": "Sn", "share": 0.4, "nitrogen": 0}, "what": "one cell of amorphous Hf₀.₆Sn₀.₄O₂", "formula": "Hf21Sn14O70", "method": "Quenched from the melt with the learned potential PET-MAD, which also gave the vibrations, and relaxed with its cell in r²SCAN (our DFT code). The gap with vibrations is from one snapshot, so its difference from the gap at rest is noisy. A gap is at Γ. It passes over one filled level for every 20 anions, and up to as many empty ones that are spread over fewer than ten atoms. The optical permittivity is from r²SCAN in VASP.", "check_against_measurements": {"summary": "Barriers for holes were compared with 18 photoemission values from three groups, mostly of simple oxides on GaN. A change of insulator within one group's values was 0.63 eV off, against 1.03 eV for predicting no change, but among the metal oxides alone it was hardly better than predicting no change. Barriers for electrons failed the same check (1.6 eV off, no better than no change), and oxynitrides, the interface's own dipole and the other properties are unchecked.", "properties": {"barrier for holes": {"bar": "missed, with an error in a change of 0.63 eV, where 0.5 was allowed and predicting no change gives 1.03", "least_change_taken_as_resolved": "0.65 eV"}}, "failed": {"barrier for electrons": "an error in a change of 1.63 eV, against a bar of 0.50 and 1.60 for predicting no change"}}, "known_limit": "Against 12 measured cases on GaN and SiC, ten of this method's conduction edges were within about 0.8 eV, as often high as low. MgO's was about 3 eV too low, and that of an oxide of Al and Ti 1.5 eV too high. So a change in the barrier for electrons between insulators was no better than predicting none.", "caveats": ["By our own rule, a cell is partly crystallised if its cations' strongest Bragg peak is over half a perfect crystal's. Glassy ones have 0.15 to 0.4 of it, and some lie between.", "The hybrid's gaps of these glasses can miss those of real films by about 2 eV either way. Silica's is 9.9 eV against a measured 8.9 (Afanas'ev and Stesmans, 2000), and MgO's barriers on GaN are 2.3 eV for holes and 0.1 for electrons, against a measured 1.2 and 2.8 (Supardan and colleagues, 2019)."], "quench_ps": 14.1, "partly_crystallised": false, "density_g_cm3": 7.821, "optical_permittivity_zz": 4.073, "gap_ev": {"r2scan": 3.037, "hse06": 4.065, "dielectric_dependent_pbe0": 4.77, "dielectric_dependent_pbe0_with_vibrations": 4.69}, "cations": {"Hf": {"anions_around": 6.571, "median_bond_angstrom": 2.122}, "Sn": {"anions_around": 5.571, "median_bond_angstrom": 2.058}}, "largest_force_left_ev_angstrom": 0.035, "structure_from_learned_potential": {"lattice_angstrom": [[11.151, 0.0, 0.0], [0.0, 11.151, 0.0], [0.0, 0.0, 11.151]], "sites_fractional": [["Hf", 0.1796, 0.443, 0.7846], ["O", 0.023, 0.5058, 0.8644], ["Hf", 0.8083, 0.2975, 0.2586], ["Sn", 0.9534, 0.4358, 0.5299], ["Hf", 0.9818, 0.7621, 0.5783], ["O", 0.4154, 0.168, 0.3015], ["O", 0.5705, 0.5022, 0.3591], ["Sn", 0.2964, 0.0194, 0.3057], ["Sn", 0.7724, 0.5693, 0.1281], ["O", 0.9919, 0.7567, 0.3891], ["Sn", 0.2647, 0.4118, 0.4739], ["O", 0.7428, 0.8789, 0.3729], ["O", 0.0465, 0.9805, 0.8956], ["O", 0.2666, 0.2363, 0.5428], ["O", 0.8081, 0.1869, 0.5381], ["O", 0.0239, 0.1789, 0.0567], ["O", 0.2595, 0.5032, 0.632], ["Hf", 0.3314, 0.3807, 0.01], ["O", 0.2382, 0.0768, 0.801], ["O", 0.365, 0.7129, 0.072], ["O", 0.4431, 0.3604, 0.4522], ["Hf", 0.1676, 0.1178, 0.9623], ["O", 0.7712, 0.4886, 0.9594], ["Hf", 0.7941, 0.2274, 0.7145], ["Hf", 0.0138, 0.1023, 0.2245], ["O", 0.6449, 0.2757, 0.3644], ["Sn", 0.1692, 0.6918, 0.3637], ["O", 0.3247, 0.1894, 0.0297], ["O", 0.4951, 0.3609, 0.9284], ["O", 0.4549, 0.6268, 0.738], ["O", 0.5781, 0.2885, 0.6204], ["O", 0.3894, 0.9553, 0.1569], ["O", 0.3178, 0.3108, 0.7821], ["O", 0.9386, 0.9341, 0.1765], ["Hf", 0.9718, 0.3444, 0.9916], ["O", 0.7545, 0.658, 0.7807], ["O", 0.9933, 0.2816, 0.2745], ["Sn", 0.4818, 0.9355, 0.5863], ["Hf", 0.3235, 0.6791, 0.6066], ["O", 0.764, 0.6466, 0.3029], ["O", 0.8646, 0.7262, 0.1051], ["O", 0.2918, 0.5245, 0.9072], ["Hf", 0.6407, 0.9425, 0.8732], ["Hf", 0.479, 0.0913, 0.0702], ["O", 0.5187, 0.7855, 0.2859], ["Hf", 0.1883, 0.8932, 0.7662], ["O", 0.6253, 0.6575, 0.0904], ["O", 0.5167, 0.0844, 0.8943], ["Hf", 0.6548, 0.4028, 0.4976], ["O", 0.4972, 0.7525, 0.5325], ["O", 0.1624, 0.01, 0.116], ["O", 0.84, 0.1151, 0.3025], ["O", 0.1592, 0.7481, 0.5402], ["Sn", 0.2352, 0.8407, 0.0963], ["Sn", 0.3659, 0.6989, 0.8881], ["O", 0.1026, 0.0008, 0.641], ["O", 0.6635, 0.2594, 0.8378], ["O", 0.4464, 0.1036, 0.6627], ["O", 0.8253, 0.4149, 0.4075], ["O", 0.8707, 0.9135, 0.577], ["Sn", 0.6637, 0.3379, 0.0012], ["O", 0.0963, 0.7631, 0.0205], ["O", 0.1311, 0.6099, 0.217], ["O", 0.9426, 0.5929, 0.623], ["Sn", 0.6005, 0.6744, 0.3889], ["Hf", 0.1003, 0.4357, 0.2328], ["O", 0.612, 0.8729, 0.6992], ["O", 0.255, 0.3722, 0.3008], ["O", 0.9204, 0.4581, 0.1507], ["O", 0.2881, 0.8775, 0.9232], ["O", 0.2311, 0.8402, 0.2813], ["Hf", 0.4517, 0.1814, 0.4937], ["O", 0.0894, 0.488, 0.4254], ["Hf", 0.8584, 0.5136, 0.7914], ["Hf", 0.1473, 0.1749, 0.6783], ["O", 0.2277, 0.7003, 0.7678], ["Hf", 0.9182, 0.9786, 0.7465], ["O", 0.3125, 0.6025, 0.4339], ["Hf", 0.4975, 0.3521, 0.2669], ["O", 0.3432, 0.8591, 0.6699], ["O", 0.6753, 0.4176, 0.1734], ["O", 0.6115, 0.9548, 0.0599], ["Sn", 0.4867, 0.2388, 0.7822], ["O", 0.8186, 0.8918, 0.8937], ["O", 0.4189, 0.4447, 0.1405], ["Sn", 0.8623, 0.797, 0.2739], ["O", 0.0706, 0.3532, 0.6393], ["O", 0.1475, 0.3882, 0.0668], ["O", 0.569, 0.2296, 0.1266], ["O", 0.8779, 0.3327, 0.8392], ["O", 0.9618, 0.1503, 0.7238], ["O", 0.5268, 0.7961, 0.9063], ["O", 0.1369, 0.0806, 0.3448], ["Hf", 0.9548, 0.8598, 0.0112], ["O", 0.7987, 0.4095, 0.6406], ["O", 0.364, 0.0073, 0.4677], ["Hf", 0.5277, 0.794, 0.1097], ["O", 0.7482, 0.0553, 0.7599], ["O", 0.6634, 0.5932, 0.5449], ["O", 0.8156, 0.2618, 0.0721], ["Sn", 0.6122, 0.6928, 0.6886], ["O", 0.5938, 0.0439, 0.4877], ["O", 0.0138, 0.8121, 0.745], ["Sn", 0.7709, 0.0351, 0.4565], ["O", 0.1161, 0.2754, 0.865]]}, "structure_after_r2scan": {"lattice_angstrom": [[10.885, -0.125, 0.037], [-0.125, 11.045, 0.021], [0.037, 0.021, 11.534]], "sites_fractional": [["Hf", 0.1812, 0.4503, 0.7803], ["O", 0.0276, 0.5174, 0.8615], ["Hf", 0.7988, 0.3008, 0.2617], ["Sn", 0.9513, 0.4224, 0.5385], ["Hf", 0.9797, 0.7586, 0.5774], ["O", 0.4144, 0.1755, 0.312], ["O", 0.5622, 0.5128, 0.3575], ["Sn", 0.3092, 0.0188, 0.3055], ["Sn", 0.7707, 0.5713, 0.1287], ["O", 0.9928, 0.7657, 0.3938], ["Sn", 0.2668, 0.413, 0.4744], ["O", 0.7424, 0.8689, 0.3873], ["O", 0.0499, 0.9673, 0.8866], ["O", 0.263, 0.2324, 0.5276], ["O", 0.8373, 0.1791, 0.5528], ["O", 0.0153, 0.1826, 0.0541], ["O", 0.2605, 0.5034, 0.6261], ["Hf", 0.3164, 0.3734, 0.0104], ["O", 0.2402, 0.078, 0.8046], ["O", 0.3608, 0.7097, 0.0679], ["O", 0.4465, 0.3674, 0.46], ["Hf", 0.1527, 0.1182, 0.9528], ["O", 0.7792, 0.4853, 0.9652], ["Hf", 0.8097, 0.2265, 0.7233], ["Hf", 0.0081, 0.1055, 0.2176], ["O", 0.6349, 0.281, 0.3666], ["Sn", 0.1734, 0.7049, 0.3682], ["O", 0.3085, 0.1801, 0.0326], ["O", 0.4821, 0.3361, 0.9289], ["O", 0.4583, 0.6268, 0.7323], ["O", 0.5783, 0.2896, 0.6154], ["O", 0.3804, 0.9637, 0.1468], ["O", 0.3139, 0.3037, 0.7515], ["O", 0.9209, 0.9403, 0.186], ["Hf", 0.9696, 0.3552, 0.002], ["O", 0.7556, 0.6547, 0.7763], ["O", 0.9896, 0.2824, 0.2696], ["Sn", 0.4857, 0.9387, 0.5882], ["Hf", 0.3253, 0.6792, 0.6057], ["O", 0.7624, 0.6437, 0.3], ["O", 0.8596, 0.7344, 0.1112], ["O", 0.3026, 0.517, 0.9024], ["Hf", 0.6433, 0.9381, 0.872], ["Hf", 0.474, 0.092, 0.0503], ["O", 0.5211, 0.7887, 0.2748], ["Hf", 0.1902, 0.8909, 0.7654], ["O", 0.6209, 0.6513, 0.0836], ["O", 0.5177, 0.0814, 0.8812], ["Hf", 0.6477, 0.4117, 0.4951], ["O", 0.5003, 0.7581, 0.5283], ["O", 0.1268, 0.9918, 0.092], ["O", 0.8343, 0.1187, 0.3124], ["O", 0.1614, 0.7526, 0.5408], ["Sn", 0.2326, 0.8383, 0.0915], ["Sn", 0.3667, 0.6954, 0.8849], ["O", 0.1119, 0.0006, 0.6408], ["O", 0.6664, 0.2733, 0.8316], ["O", 0.4383, 0.1038, 0.6554], ["O", 0.8238, 0.4102, 0.4138], ["O", 0.8697, 0.9116, 0.5829], ["Sn", 0.6571, 0.3347, 0.0022], ["O", 0.0878, 0.7543, 0.0261], ["O", 0.1172, 0.6162, 0.2353], ["O", 0.95, 0.5852, 0.6219], ["Sn", 0.6022, 0.6872, 0.3869], ["Hf", 0.0995, 0.4387, 0.2447], ["O", 0.6143, 0.8727, 0.7006], ["O", 0.2721, 0.3883, 0.302], ["O", 0.9169, 0.4619, 0.1598], ["O", 0.2873, 0.8683, 0.9197], ["O", 0.2342, 0.8448, 0.2741], ["Hf", 0.4583, 0.1844, 0.4909], ["O", 0.089, 0.4644, 0.4323], ["Hf", 0.8614, 0.5119, 0.7936], ["Hf", 0.1645, 0.1752, 0.6736], ["O", 0.2277, 0.6889, 0.7656], ["Hf", 0.921, 0.9731, 0.7501], ["O", 0.3123, 0.6098, 0.4359], ["Hf", 0.4832, 0.3618, 0.2679], ["O", 0.3472, 0.8575, 0.6724], ["O", 0.6673, 0.4178, 0.1735], ["O", 0.6069, 0.955, 0.05], ["Sn", 0.4871, 0.2375, 0.7733], ["O", 0.8226, 0.8915, 0.8996], ["O", 0.4161, 0.4379, 0.1293], ["Sn", 0.8619, 0.7963, 0.2786], ["O", 0.07, 0.3465, 0.6507], ["O", 0.1435, 0.3995, 0.0837], ["O", 0.5614, 0.2236, 0.1247], ["O", 0.8889, 0.3328, 0.8461], ["O", 0.979, 0.1461, 0.7499], ["O", 0.5291, 0.7888, 0.9059], ["O", 0.1446, 0.0825, 0.3187], ["Hf", 0.9599, 0.8704, 0.0229], ["O", 0.7982, 0.4056, 0.6468], ["O", 0.3707, 0.0013, 0.4634], ["Hf", 0.5277, 0.7903, 0.1044], ["O", 0.7511, 0.0561, 0.7644], ["O", 0.6702, 0.6004, 0.5382], ["O", 0.8091, 0.2634, 0.0771], ["Sn", 0.6182, 0.6932, 0.6802], ["O", 0.6035, 0.0489, 0.4962], ["O", 0.0156, 0.8071, 0.7365], ["Sn", 0.7823, 0.0332, 0.465], ["O", 0.1358, 0.299, 0.8906]]}, "run_times": ["r²SCAN and HSE06 on the channel's crystal in our DFT code (4 atoms): 11 s on 16 vCPUs (Intel Xeon).", "melt, quench and vibrations of the glass with PET-MAD, 6 runs (105 atoms): 2,348 to 2,529 s each on 4 vCPUs (AMD EPYC).", "r²SCAN relaxation of the glass in our DFT code, 6 runs (105 atoms): 312 to 804 s each on 16 vCPUs (AMD EPYC, Intel Xeon).", "levels of the glass in our DFT code, once with HSE06 and twice with dielectric-dependent PBE0, 6 runs (105 atoms): 402 to 939 s each on 16 vCPUs (AMD EPYC, Intel Xeon).", "melt and quench of the insulator on the channel with PET-MAD, 10 runs (282 atoms): 832 to 1,632 s each on 16 vCPUs (AMD EPYC, Intel Xeon).", "r²SCAN relaxation of the stack in our DFT code, 10 runs (372 atoms): 363 to 1,098 s each on 16 vCPUs (AMD EPYC, Intel Xeon)."]}